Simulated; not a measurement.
{"material": "amorphous Sn₈Se₉₂", "family": "selector and phase-change alloys", "design": {"base": "Se", "second": "Sn", "second_percent": 8, "third": null, "third_percent": 0, "fourth": null, "fourth_percent": 0}, "nominal_atomic_percent": {"Se": 92.0, "Sn": 8.0}, "method": "A learned potential (a NEP) cooled 6 melts of about 100 atoms (starting temperature 1200 K) at 0.7 K/ps, under 0.3 GPa, and another, PET-MAD, annealed them. r²SCAN+rVV10 then relaxed each glass's atoms and volume at 0 K. The melts were cooled under a load, which was chosen to bring six trial glasses near their measured densities. So fast a quench leaves more disorder than a real glass has, and the composition may really crystallise or unmix. The cells were relaxed in r²SCAN+rVV10 at one k-point, without spin, first by VASP and then more tightly by our DFT code, which moved a cell's atoms by up to 1.48 Å. The density, the neighbours, the spectrum and HSE06's levels are our DFT code's, of the cells as it left them. The moduli, the formation energy and any dielectric constant are VASP's, of the cells as VASP had left them. A cell counts as relaxed if no force is over 0.15 eV/Å. A learned potential proposes how the ions follow a strain or a field, and directions in which it slides are pinned. That can leave one cell's modulus a fifth too high. The moduli are Voigt's averages, an upper bound. Neighbours are counted within 0.4 Å of the sum of their covalent radii but not across four-membered rings, and their means are over the atoms. The mean bond length averages each kind of bond's median. The formation energy is from the elements' crystals and molecules, whose runs had their own cutoff and k-meshes, with no correction. The electrons' responses are plain r²SCAN's. The spectrum is our DFT code's, of independent electrons on a 2×2×2 mesh, with the empty bands raised by HSE06's shift. Tauc's line is fitted where α is 100,000 to 400,000 per cm. The index is at 1550 nm, from that spectrum alone. The index leaves out the defects' absorption, below the Tauc gap or under 0.25 eV in r²SCAN. From that cut up to the foot of the range of Tauc's fit, or to 0.2 eV above the cut if that is higher, ε₂ is capped by a curve of Tauc's form, (1 − cut/E)², which is scaled to meet the spectrum there, so that ε₂ falls to zero with no step. That shape is a choice. The index's standard error holds the cut and the cap still. A nearly gapless cell's index can be a fifth from the others'. The gap between a cell's HSE06 levels is left out where its gap at Γ in r²SCAN+rVV10 is under 0.25 eV, as such a cell may have a lower state with spin. In plain r²SCAN the mean gap of the cells whose HSE06 gaps are given is 1.17 eV at Γ, but 1.10 eV on the spectrum's mesh, so a gap at Γ can overstate a cell's band gap.", "check_against_measurements": {"summary": "Against measurements on chalcogenide films and glasses, this method's mean error, and its root-mean-square error in a change, were: density 3% low and 4% (32 cases, and 1 with no value); Young's modulus 14% low and 20% (32 cases); index 7% high and 11% (18 cases); dielectric constant κ 4% high and 24% (8 cases, and 2 with no value); Tauc gap 22% low and 29% (27 cases). Over amorphous materials of all sorts, they were 1% high and 2% for 50 bond lengths, and 1% high and 13% for 53 coordination numbers. Between like materials the Tauc gap did no better than predicting no change. There were too few cases to judge dielectric constant κ. No formation energy or thermal conductivity was compared. The check didn't have the cap on the spectrum, or our DFT code's relaxation, spectra and levels, so the errors with those are untested.", "properties": {"density": {"bar": "met", "least_change_taken_as_resolved": "10%"}, "Young's modulus": {"bar": "missed, with an error in a change of 20%, against a bar of 13% and 44% for predicting no change", "least_change_taken_as_resolved": "22%"}, "refractive index": {"bar": "missed, with an error in a change of 11%, against a bar of 3.5% and 22% for predicting no change", "least_change_taken_as_resolved": "13%"}, "mean bond length": {"bar": "missed, with an error in a change of 2.7% among films, against a bar of 2% and 22% for predicting no change", "least_change_taken_as_resolved": "4%"}, "mean coordination number": {"bar": "missed, with an error in a change of 13% (15% among films), against a bar of 10% and 69% for predicting no change", "least_change_taken_as_resolved": "17%"}}, "failed": {"Tauc gap, between like materials": "an error in a change of 29%, against a bar of 9% and 24% for predicting no change"}}, "density_g_per_cm3": {"mean": 4.384, "standard_error": 0.023, "cells": 6}, "youngs_modulus_gpa": null, "refractive_index": {"mean": 2.687, "standard_error": 0.014, "cells": 6}, "static_dielectric_constant": {"mean": 9.144, "standard_error": 0.357, "cells": 3}, "tauc_gap_ev": {"mean": 1.378, "standard_error": 0.018, "cells": 6}, "mean_coordination": {"mean": 2.17, "standard_error": 0.007, "cells": 6}, "mean_bond_length_angstrom": {"mean": 2.425, "standard_error": 0.002, "cells": 6}, "formation_energy_ev_per_atom": {"mean": 0.004, "standard_error": 0.002, "cells": 6}, "reuss_lower_bound_on_youngs_modulus_gpa": null, "neighbours": {"Se": {"Se": {"number": 1.652, "median_distance_angstrom": 2.358}, "Sn": {"number": 0.353, "median_distance_angstrom": 2.582}}, "Sn": {"Se": {"number": 4.062, "median_distance_angstrom": 2.582}}}, "spectrum": {"note": "Near and below the gap it includes the defect states that so fast a quench leaves. There one cell's transition can dominate, and so coarse a mesh can exaggerate it.", "photon_energy_ev": [0.4, 0.9, 1.4, 1.9, 2.4, 2.9, 3.4, 3.9, 4.4], "epsilon_2": [0.0, 0.7, 0.104, 1.243, 4.862, 6.692, 7.772, 7.914, 7.295]}, "each_cells_hse06_gap_between_levels_at_gamma_ev": [1.614, 1.774, null, 1.956, 1.467, 1.739], "hse06_shift_of_the_spectrum_ev": 0.544, "each_cells_refractive_index": [2.663, 2.708, 2.715, 2.636, 2.68, 2.72], "notes_on_the_results": {"why_null": "Values of youngs_modulus_gpa and reuss_lower_bound_on_youngs_modulus_gpa that aren't known to be sound are left out.", "remarks": ["Cell 3 gave no response to a field. As VASP had left it, its gap in r²SCAN is under 0.25 eV, which is too narrow for a finite field.", "HSE06's highest filled and lowest empty levels at Γ may be a defect's.", "HSE06's shift is how much further apart it puts the six levels on each side of the gap, on average, than r²SCAN does.", "Tauc's line is fitted to the cells' mean r²SCAN spectrum of independent electrons, raised by HSE06's shift, where α is 100,000 to 400,000 cm⁻¹.", "The cells that have a spectrum have a mean density of 4.384 g/cm³.", "The index depends on the place and the shape of its cut. With a linear ramp from 0.2 eV below the cut to 0.2 eV above it, in place of the cap, it would be 2.688."]}, "run_times": ["melt and quench on a learned NEP in LAMMPS, and an anneal on PET-MAD-S 1.6, 6 runs (100 atoms): 763 to 1,334 s each on 4 vCPUs (AMD EPYC, Intel Xeon).", "r²SCAN+rVV10 relaxation in our DFT code, 6 runs (100 atoms): 103 to 1,069 s each on 8 vCPUs (AMD EPYC, Intel Xeon).", "r²SCAN optical spectrum and HSE06 levels in our DFT code, 6 runs (100 atoms): 117 to 355 s each on 16 vCPUs (AMD EPYC, Intel Xeon)."]}